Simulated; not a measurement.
{"formula": "CoPS", "space_group": "Pbca", "property": "spin–orbit splittings at the band edges", "method": {"name": "r²SCAN with spin–orbit coupling", "program": "dft", "known_error": "In our tests on 11 semiconductors with no atom heavier than tellurium, r²SCAN's split-off energies were typically 5% under the measured ones (in Carrier and Wei, arXiv:cond-mat/0403409), while its gaps are usually too narrow, and its spin splittings have had only one test against measurement (Sakano et al., arXiv:1205.3005)."}, "notes": ["The bands, and so the gap, were made self-consistent with spin–orbit coupling, with no atom moved.", "The crystal has an inversion, which with time reversal keeps every level twofold, so no band's spins are split.", "Coordinates of k are in the reciprocal axes of the conventional cell.", "The remaining notes are on the crystal's structure and ground state.", "The gap in r²SCAN is typically 20 to 30% too narrow, by our tests."], "structure": {"cell": {"a": 5.404, "b": 5.462, "c": 10.826}, "sites": [["Co", "8c", 0.0051, 0.1845, 0.1256], ["P", "8c", 0.1204, 0.6862, 0.5684], ["S", "8c", 0.1156, 0.0767, 0.3233]], "relaxed_in": "r²SCAN", "starting_structure": "a guess, made by putting other elements into another crystal's structure, and relaxing or resizing it with learned potentials"}, "values": {"r²SCAN_gap_without_the_coupling_eV": 1.21, "r²SCAN_gap_with_the_coupling_eV": 1.21, "valence_top_at": "near k = (0, 0.35, 0.21)", "conduction_bottom_at": "Γ", "valence_spin_splitting_meV": 0, "valence_spin_splitting_coefficient_α_eV_Å": 0, "conduction_spin_splitting_meV": 0, "conduction_spin_splitting_coefficient_α_eV_Å": 0}, "measured": ["Measured on CoPS (pyrite-type derivative, tetragonal): band gap 0.4 eV (298 K)."], "ground_state": {"method": "r²SCAN", "program": "dft", "energy_above_hull_meV_per_atom": 0, "magnetic_order": "none"}, "notes_on_the_results": {"notes": ["Without the coupling, neither edge is a threefold level that lies clear of the other bands, so no split-off energy is given."]}, "run_times": {"this_property": ["r²SCAN+SOC single point with band energies (24 atoms, 36 k-points, with a search for the band edges over many further k-points): 24 s on 16 vCPUs (AMD EPYC)."]}}